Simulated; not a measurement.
{"formula": "SrMg2AuZn", "space_group": "I4mm", "property": "optical response and colour of a metal", "method": {"name": "r²SCAN", "program": "dft", "known_error": "In our tests on 21 metals, its reflectance near 633 nm missed the measured one by 4 percentage points in the median, but by 19 to 28 in copper, TiN and AuAl₂, and in an earlier test by 38 in VN."}, "notes": ["The spectrum is that of independent particles, without local fields or spin–orbit coupling. The free electrons' damping isn't calculated, but taken as 0.1 eV. The transitions between bands are smeared by 0.1 eV, and their lifetimes, which would smooth peaks and dips, are left out.", "A reflectance is a flat surface's at normal incidence, and the colour is that of its mirror reflection in daylight. They and ε are means over polarisations. The film is free-standing and has that mean ε, and the sunlight is AM1.5G. The sphere is far smaller than the wavelength, and a value for a range is a mean over photon energy.", "r²SCAN puts the filled d bands of Au too high, so any transitions from them begin too low, in a true metal by some tenths of an eV.", "The lowest plasmon is taken as the first energy at which ε₁ rises through zero with an ε₂ under 2, or under 5 if that zero is sharp. The strongest peak of energy loss can lie far higher. Over 8 eV ε₁ often grazes zero, so the plasmon can be many eV wide, and another zero could have counted. Its energy hasn't been tested against measurement."], "structure": {"cell": {"a": 4.428, "c": 12.131}, "sites": [["Sr", "2a", 0, 0, 0], ["Mg", "4b", 0, 0.5, 0.2462], ["Au", "2a", 0, 0, 0.6087], ["Zn", "2a", 0, 0, 0.3935]], "relaxed_in": "r²SCAN", "starting_structure": "a calculated one from the Open Quantum Materials Database"}, "values": {"unscreened_plasma_energy_of_free_electrons_eV": 5.93, "least_unscreened_plasma_energy_over_polarisations_eV": 5.85, "polarisation_of_plasmon_and_onset": "none, as they are those of the mean ε", "lowest_plasmon_eV": 9.38, "interband_onset_eV": null, "reflectance_percent": {"450 nm": 71, "550 nm": 71, "633 nm": 74, "650 nm": 75}, "permittivity_at_633_nm": {"ε1": -13, "ε2": 10}, "interband_ε2": {"0.5 eV": 63, "0.75 eV": 45, "1 eV": 24, "1.25 eV": 17, "1.5 eV": 16, "2 eV": 9.9, "3 eV": 4.1, "5 eV": 3.2}, "plasmonic_quality_−ε1/ε2_at_633_nm": 1.3, "colour_CIELAB": {"L*": 88, "a*": 1, "b*": 1, "C*": 1}, "sunlight_absorbed_by_an_opaque_piece_percent": 24, "daylight_through_a_10_nm_film_percent": 35, "width_of_hyperbolic_range_eV": 0.0, "absorption_of_a_small_sphere_in_water_um2_per_um3": {"400 to 700 nm": 25, "700 to 1350 nm": 4.0}, "mean_interband_ε2_from_800_to_2500_nm": 29}, "ground_state": {"method": "r²SCAN", "program": "dft", "energy_above_hull_meV_per_atom": 25, "magnetic_order": "none"}, "notes_on_the_results": {"notes": ["The free electrons' plasma energy is 5.93 eV (6.0 across c and 5.9 along c). With the transitions between bands, the lowest plasmon lies at 9.38 eV, where the mean ε₁ rises through zero and ε₂, with the free electrons' part, is 0.90.", "Up to 8 eV, the mean ε₂ of the transitions between bands has a local peak of 3.7 at 5.3 eV. It is already over 1 at 0.3 eV, the lowest energy that is looked at, so no onset is given. A clear window, in which it stays under 1 just above the plasmon, is looked for only where the plasmon lies under 5 eV.", "At 633 nm, by axis, ε is −11 + 12i across c and −17 + 8.1i along c. Depending on the polarisation, it reflects 69% across c and 82% along c, a contrast of 13 points.", "Between 0.5 and 5 eV, a small sphere of it in water absorbs with its most prominent peak at 3.92 eV, where its cross-section for each volume is 162 μm² per μm³ and ε is −3.5 + 2.1i for the polarisation that absorbs most. The sphere's plasmon needs ε₁ near −3.5 and a small ε₂."]}, "run_times": {"this_property": ["r²SCAN single point with independent-particle optics (5 atoms, 512 k-points, 72 bands, k·p interpolation between the k-points): 56 s on 4 vCPUs (AMD EPYC)."]}}